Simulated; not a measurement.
{"formula": "Ag8SnSe6", "space_group": "Pmn2_1", "property": "relaxed structure and ground state", "method": {"name": "HSEsol", "program": "dft", "in_general": "The crystal is relaxed with density functional theory in a plane-wave PAW code, using HSEsol, a hybrid of PBEsol with a quarter of exact exchange at short range, with spin. DFT starts from a learned potential's guess (PET-MAD or PET-OMat) where that lies near the starting structure, and from the starting structure too where the guess goes far. A few collinear magnetic orders are tried wherever a moment survives, and the relaxation keeps the starting symmetry unless such an order lowers it. All this is at 0 K, for perfectly ordered crystals, without zero-point energy, spin–orbit coupling, a Hubbard U or long-range dispersion forces. Here r²SCAN relaxes each crystal first and searches its magnetic orders. HSEsol then relaxes it again on a coarser k-mesh, and its energy is corrected to the usual mesh by the change that r²SCAN shows between the two. In HSE06, where we tested it, that leaves an error of about 2 meV per atom in an insulator, and up to 20 in a metal. Where both functionals give a crystal no moments and a gap of over 0.15 eV, and r²SCAN shows that the coarser mesh displaces its structure, that is corrected in the same way.", "caveats": ["HSEsol keeps HSE06's screening length, which HSE06's authors chose partly by its agreement with 13 solids' measured band gaps, and this crystal may have been among them."]}, "values": {"volume_Å3_per_atom": 22.4, "density_g_per_cm3": 7.19, "formation_energy_eV_per_atom": -0.228, "band_gap_eV": 0.72, "least_direct_gap_eV": 0.72, "magnetic_order": "none"}, "structure": {"cell": {"a": 7.922, "b": 7.764, "c": 10.926}, "sites": [["Ag", "2a", 0, 0.1154, 0], ["Ag", "2a", 0, 0.222, 0.4341], ["Ag", "4b", 0.1998, 0.6646, 0.1097], ["Ag", "4b", 0.208, 0.6042, 0.8171], ["Ag", "4b", 0.1972, 0.0352, 0.225], ["Sn", "2a", 0, 0.7478, 0.4742], ["Se", "2a", 0, 0.3061, 0.2033], ["Se", "2a", 0, 0.4905, 0.6125], ["Se", "2a", 0, 0.7858, 0.9501], ["Se", "2a", 0, 1.0034, 0.612], ["Se", "4b", 0.2377, 0.2529, 0.848]], "relaxed_in": "HSEsol", "starting_structure": "a measured one from the Crystallography Open Database", "before_relaxation": {"space_group": "Pmn2_1", "cell": {"a": 7.917, "b": 7.822, "c": 11.045}, "sites": [["Ag", "2a", 0, 0.1106, 0], ["Ag", "2a", 0, 0.2229, 0.4368], ["Ag", "4b", 0.1839, 0.6562, 0.1106], ["Ag", "4b", 0.2044, 0.6023, 0.8099], ["Ag", "4b", 0.2058, 0.0287, 0.2284], ["Sn", "2a", 0, 0.7501, 0.4726], ["Se", "2a", 0, 0.303, 0.1999], ["Se", "2a", 0, 0.497, 0.6628], ["Se", "2a", 0, 0.784, 0.9569], ["Se", "2a", 0, 0.992, 0.6109], ["Se", "4b", 0.2387, 0.2485, 0.8506]]}}, "measured": ["The calculation began from the structure of COD 1509989 (Gulay et al., Journal of Alloys and Compounds, 2002, doi:10.1016/S0925-8388(01)01970-3)."], "notes_on_the_results": {"notes": ["Relaxed Ag₈SnSe₆: space group Pmn2_1, 30 atoms in the primitive cell, 22.40 Å³ per atom, 7.19 g/cm³", "Neighbours: Ag1 has 4 Se (1 at 2.62, 1 at 2.67 and 2 at 2.73 Å) and 2 Ag at 2.98 Å [AgSe₄, with angles of 87, 105, 107 and 136°]. Ag2 has 3 Se (1 at 2.58, 1 at 2.61 and 1 at 2.85 Å) and 6 Ag (2 at 2.97, 2 at 3.12 and 2 at 3.18 Å). Ag3 has 4 Se (3 at 2.54 to 2.73 and 1 at 3.36 Å) and 5 Ag at 3.14 to 3.23 Å [1 more Se at 3.51 Å]. Ag4 has 4 Se at 2.61 to 2.91 Å and 5 Ag at 2.97 to 3.30 Å. Ag5 has 3 Se (1 at 2.63, 1 at 2.66 and 1 at 2.71 Å) and 5 Ag at 2.98 to 3.14 Å. Sn has 4 Se (3 at 2.49 and 1 at 2.50 Å) [SnSe₄ tetrahedron, angles 106 to 113°]. Se1 has 8 Ag (6 at 2.61 to 2.72 and 2 at 3.36 Å). Se2 has 1 Sn at 2.50 Å and 5 Ag (2 at 2.67, 1 at 2.85 and 2 at 2.91 Å). Se3 has 5 Ag (2 at 2.54, 2 at 2.61 and 1 at 2.62 Å). Se4 has 1 Sn at 2.49 Å and 3 Ag (1 at 2.58 and 2 at 2.71 Å). Se5 has 1 Sn at 2.49 Å and 4 Ag (1 at 2.66, 2 at 2.73 and 1 at 2.76 Å). The shortest Ag–Sn distance is 3.71 Å.", "DFT ends in this structure both from the starting structure and from a learned potential's guess. Those two relaxations were in r²SCAN, from whose result HSEsol went on.", "Formation energy: −0.228 eV per atom, from fcc Ag (space group Fm-3m), grey Sn (space group Fd-3m) and trigonal Se (space group P3_121).", "Magnetism: no moments. No lower state with moments came from a search in r²SCAN, or from a start with high spins in HSEsol.", "r²SCAN had relaxed the crystal to 23.23 Å³ per atom.", "Band gap (HSEsol): 0.72 eV, direct, at Γ. On this structure r²SCAN's gap is 0.36 eV, and direct."]}, "run_times": {"this_calculation": ["The learned potential PET-MAD, first guess at the structure, which DFT may not use (30 atoms): 13 s on 4 vCPUs (AMD EPYC).", "r²SCAN single point, 7 runs (30 atoms): from 26 s (64 k-points) to 93 s (24 k-points, spin-polarised, light settings) on 16 vCPUs, summing to 5.8 min.", "r²SCAN single point, 2 runs (30 atoms): 21 s (8 k-points) and 57 s (24 k-points, light settings) on 4 vCPUs (AMD EPYC).", "r²SCAN relaxation, 2 runs (30 atoms, 7 steps): 36 s (24 k-points) and 47 s (36 k-points) on 16 vCPUs (AMD EPYC).", "HSEsol single point, 6 runs (30 atoms): from 2.3 min (8 k-points) to 12 min (8 k-points, spin-polarised) on 32 vCPUs, summing to 42 min.", "PBEsol+U single point (30 atoms, 4 k-points, spin-polarised): 29 s on 4 vCPUs (AMD EPYC).", "HSEsol relaxation (30 atoms, 8 k-points, 8 steps): 33 min on 32 vCPUs (AMD EPYC).", "r²SCAN single point with band energies, 2 runs (30 atoms, 36 k-points): 32 s (bands at 4 k-points) and 82 s (bands at 72 k-points) on 16 vCPUs (Intel Xeon).", "Together these used 42 vCPU-hours."]}}